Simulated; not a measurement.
{"formula": "Rb2Hg2PdCl8", "space_group": "C2/m", "property": "electric field gradients and quadrupole couplings", "method": {"name": "r²SCAN+rVV10", "program": "dft", "known_error": "These runs use's own PAW data, which differ from the ground state's."}, "notes": ["The gradients are for atoms at rest. Vzz is the tensor's principal value of largest size. A coupling is the size of eQVzz/h, for the isotope's tabulated quadrupole moment Q (Stone, IAEA, INDC(NDS)-0833, 2021). A site's number counts its element's sites in the structure's order.", "Spin–orbit coupling is left out, which can move the gradients at and beside Hg. In our tests it moved some heavy elements' by next to nothing, and Bi's in Bi₂Se₃ by over half.", "We haven't compared a gradient at Hg with measurement, so the known error doesn't cover it.", "The remaining notes are on the crystal's structure and ground state.", "In our tests on compounds of Rh, Ir, Pd, Pt or Au with oxygen or a halogen, the gap in r²SCAN+rVV10 was typically 30 to 50% narrower than HSE06's, which may itself be too wide."], "structure": {"cell": {"a": 11.426, "b": 6.698, "c": 9.665, "beta": 109.36}, "sites": [["Rb", "4i", 0.3969, 0, 0.172], ["Hg", "4i", 0.1335, 0, 0.4015], ["Pd", "2a", 0, 0, 0], ["Cl", "4i", 0.0844, 0, 0.6937], ["Cl", "4i", 0.3503, 0, 0.5051], ["Cl", "8j", 0.1341, 0.2412, 0.1361]], "relaxed_in": "r²SCAN+rVV10", "starting_structure": "a calculated one from the Materials Project"}, "values": {"sites": {"Rb": {"Vzz_1e21_V_per_m2": -2.55, "asymmetry": 0.26, "isotope": "87Rb", "quadrupole_coupling_size_MHz": 8.24, "highest_NQR_line_MHz": 4.16}, "Hg": {"Vzz_1e21_V_per_m2": -49.5, "asymmetry": 0.32, "Vzz_axis": "towards a neighbouring Cl", "isotope": "201Hg", "quadrupole_coupling_size_MHz": 463, "highest_NQR_line_MHz": 236}, "Pd": {"Vzz_1e21_V_per_m2": null}, "Cl1": {"Vzz_1e21_V_per_m2": 20.6, "asymmetry": 0.08, "isotope": "35Cl", "quadrupole_coupling_size_MHz": 40.8, "highest_NQR_line_MHz": 20.4}, "Cl2": {"Vzz_1e21_V_per_m2": 21.1, "asymmetry": 0.15, "isotope": "35Cl", "quadrupole_coupling_size_MHz": 41.8, "highest_NQR_line_MHz": 21.0}, "Cl3": {"Vzz_1e21_V_per_m2": 16.1, "asymmetry": 0.33, "isotope": "35Cl", "quadrupole_coupling_size_MHz": 31.8, "highest_NQR_line_MHz": 16.2}}}, "ground_state": {"method": "r²SCAN+rVV10", "program": "dft", "energy_above_hull_meV_per_atom": 0, "magnetic_order": "none"}, "notes_on_the_results": {"notes": ["In 10²¹ V/m², Vzz comes out as −19.4 (asymmetry 0.02) at Pd. That isn't given as a value, since it's what is left of large parts that cancel, on which our codes have disagreed."]}, "run_times": {"this_property": ["r²SCAN+rVV10 single point with electric field gradients (13 atoms, 120 k-points): 54 s on 4 vCPUs (Intel Xeon)."]}}